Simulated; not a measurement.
{"fragment": "SiH3SiH2", "formula": "Si2H5", "covered_by": "N(CH3)2*, 6 in the cell, or 3.9 a nm²", "face": "NbSi₂(10-12)", "about": "Part of a network of reactions for the thermal atomic layer deposition of NbSi2 on itself. The slab was cut from the crystal at rev-vdW-DF2's lattice (a = 4.810, c = 6.607 Å), and is 7.6 Å thick, with its lowest 52% of atoms held and Si outermost. In rev-vdW-DF2 it had the lowest surface energy, by only 1 to 3%, of 24 endings of 6 low-index faces that aren't polar, each in its smallest cell, at chemical potentials midway between those of the film's equilibria with its two neighbouring solids. In rev-vdW-DF2's tests of this slab with Cl, CO and an adatom, a finer k-mesh than the energies' moved an energy of adsorption by up to 0.006 eV (0.5%), a wider cell (where the site was the same) by 0.01 eV (1.0%), and more held layers by 0.03 eV (2.5%), where the percentages are of those energies' mean size.", "method": "Plane-wave PAW DFT in our DFT code. rev-vdW-DF2 made the structures and vibrations, from starts that learned potentials proposed, and r²SCAN+rVV10, optB88-vdW and RPBE are single points on those structures. optB88-vdW is close kin to rev-vdW-DF2, so their agreement shows little. RPBE has no dispersion, so it binds large fragments too weakly, to the slab and to each other. A star marks what is adsorbed. Energies are electronic, with no zero-point energy unless they say so. PET-MAD ran with D3 dispersion. The slab is Nb27Si60, with its lowest 45 atoms held, in a cell of 1.53 nm² by 25 Å, with a dipole correction. Its k-mesh is 2×2 shifted for structures and 3×3 shifted for energies, which are extrapolated from a Gaussian smearing of 0.2 eV. Each energy had a search for lower electronic states. rev-vdW-DF2's also tested for a magnet, and the other methods have spin only where it found one. In a bond or a structure the slab's atoms are marked (s) and the layer's (l), and z is from the slab's highest atom under the layer alone. Atoms count as bonded within 1.22 times the sum of their covalent radii plus 0.1 Å, and hollows of different stacking aren't told apart. Wavenumbers are with the slab held still, so by the reduced mass the stretch of a bond to one of its atoms is too low, by up to about half where that atom is much the lighter. The layer is held still too, so the stretch of a heavy atom's bond to one of its light atoms can be several times too low. The layer's copies are spectators, and whatever the equation names is added to them. Every structure has that same count, which stay whole on the slab but are arranged anew, and its energy is taken against the layer alone, as its own search arranged it, which needn't be the lowest way. What is added can squeeze the spectators into the rest of a small cell, which can cost more than on a wide face at this coverage. Only a metal atom that is added, bare or in a complex, may bond to spectators, and not if one of its ligands is their like. Any other bond to one counts as another species, and so as another step. Whether such a layer would form, or last at a process's temperature, isn't tested here.", "the_layer_alone_in_rev-vdW-DF2": {"copies_by_their_bonds": {"N to 1 Nb and 1 Si": 3, "N to 1 Si": 3}}, "known_errors": ["Against 9 binding energies of H, O and small molecules on Ru, Rh and Ir, derived from measurements, the mean absolute error was 0.33 eV (29% of the mean size) in rev-vdW-DF2, 0.49 (43%) in r²SCAN+rVV10, 0.33 (29%) in optB88-vdW and 0.29 (25%) in RPBE. In rev-vdW-DF2, all of them were too strong. RPBE's error is mostly that of NH₃ and two alkanes, which it binds too weakly or not at all. In rev-vdW-DF2, 7 differences between them of over 0.2 eV (0.61 on average) were 25% off, and 100% had the right sign. So rev-vdW-DF2 missed our pass mark (0.2 eV and 25%, with differences under 50% off and 85% right in sign). Trends between faces are barely tested. No measured case had a halogen, a precursor or a large ligand, or was on Mo or a compound.", "That check is of clean faces. Among spectators only two values were checked, water's binding among O on Ru and CO's barrier to burning among O on Rh (with 0.44 of a layer, against the measured 0.5), and the mean absolute error was 0.18 eV (20% of the mean size) in rev-vdW-DF2, 0.33 (37%) in r²SCAN+rVV10, 0.18 (21%) in optB88-vdW and 0.27 (30%) in RPBE. These are too few for a pass.", "A lower arrangement may exist. A fragment that is no step's reactant has seldom had such a start.", "Of 161 random states and tops on covered faces, a search twice as long from another seed found one lower by over 0.1 eV for 29 (18%), by 1.12 eV at most, and only a higher one for 25. It found one for 1 of the 2 that had none.", "In 14 random cases with no spin in the narrower cells, VASP's r²SCAN+rVV10 gave the saddles' heights over their two ends within 0.008 eV of this program's on average (1.0% of their mean size), and 0.04 eV at worst."], "search": "The learned potential PET-MAD relaxed 62 starts, and then 32 changes to the lowest. One more had DFT's state on the clean face, held while the spectators settled. Some were set aside, as it bonded to a spectator (2 starts); it broke up (2 starts); one of the slab's atoms left its site (1 start). Another learned potential relaxed the lowest again. DFT relaxed 6 of the proposed structures.", "reaction": "2 SiH4(g) → SiH3SiH2* + 1.5 H2(g)", "its_energy_eV": {"covered": {"rev-vdW-DF2": -0.8, "r²SCAN+rVV10": -0.99, "optB88-vdW": -0.59, "RPBE": 0.56, "range": "1.55 eV, 211% of their mean size (0.40 eV without RPBE)", "signs": "differ, but only by RPBE's"}, "clean": {"rev-vdW-DF2": -1.43, "r²SCAN+rVV10": -1.53, "optB88-vdW": -1.04, "RPBE": -0.49}}, "rise_from_the_clean_face_eV": {"rev-vdW-DF2": 0.64, "r²SCAN+rVV10": 0.54, "optB88-vdW": 0.45, "RPBE": 1.05, "range": "0.60 eV, 90% of their mean size (0.19 eV without RPBE)", "signs": "agree"}, "in_rev-vdW-DF2": {"bonded": "Si to 1 Nb and 2 Si; H to 1 Nb (×2); Si to 1 Nb and 1 Si", "bonded_on_the_clean_face": "Si to 1 Nb and 2 Si; H to 1 Nb (×3); Si to 2 Nb and 2 Si", "bonds_to_the_slab_Å": {"Si1–Si(s)": [2.29, 2.64], "Si1–Nb(s)": [2.73], "H3–Nb(s)": [1.95], "Si4–Si(s)": [2.49], "Si4–Nb(s)": [2.67], "H6–Nb(s)": [1.86]}, "own_bonds_Å": {"Si1–H2": 1.51, "Si1–H3": 1.65, "Si1–Si4": 2.51, "Si4–H5": 1.51, "Si4–H6": 1.8, "Si4–H7": 1.51}, "bader_charge_e": -0.66, "bader_charges_e": {"Si1": 0.85, "H2": -0.61, "H3": -0.59, "Si4": 1.42, "H5": -0.63, "H6": -0.45, "H7": -0.65}, "work_function_eV": {"the_layer_alone": 3.46, "with_it": 3.57}, "wavenumbers_cm-1": "149 164 167 262 309 333 375 424 463 541 582 622 679 763 909 1312 1387 1589 2043 2058 2067", "to_the_nearest_spectators_Å": ["H3–H(l) 1.93", "Si4–H(l) 2.94", "Si1–H(l) 3.06"], "structure_Å": "Si1 0.00 0.00 0.99; H2 -0.62 0.18 2.35; H3 -1.25 -0.95 0.50; Si4 2.47 -0.24 1.38; H5 2.60 1.00 2.23; H6 4.20 -0.41 0.90; H7 2.51 -1.34 2.41; Nb(s) -0.83 -1.01 -1.40; Si(s) 0.06 1.57 -0.67; Si(s) 1.49 -1.68 -0.39; Nb(s) 3.81 -0.36 -0.92; H(l) -1.74 -2.64 1.30; H(l) 4.44 -2.21 2.29; H(l) -3.05 0.21 1.09"}, "doubts": ["Some of these results are doubtful; see the notes after them."], "notes_on_the_results": {"doubts": ["SiH3SiH2*, with the layer, moves an atom of the slab by about 0.95 Å, so it doesn't simply lie on the face as that was cut.", "In rev-vdW-DF2 1 of 6 starts of SiH3SiH2* didn't stay as they were. The lowest of those became SiH2SiH2* + H*, 0.28 eV above the given state, which may be short-lived.", "In rev-vdW-DF2 1 of 6 starts of SiH3SiH2* on the clean face didn't stay as they were. The lowest of those became SiH2SiH2* + H*, 0.20 eV above the given state, which may be short-lived."]}, "run_times": ["a search for a fragment's layers with the learned potential PET-MAD (195 atoms): 8,173 s on 16 vCPUs (AMD EPYC).", "anneals by molecular dynamics, and relaxations with a learned potential, and not DFT (141 atoms): 118 s on one shared H100.", "relaxations with a learned potential, and not DFT, 2 runs (141 to 148 atoms): 2 to 3 s each on one shared H100.", "rev-vdW-DF2 relaxation of a slab in our DFT code, 11 runs (141 to 148 atoms): 118 to 748 s each on 16 vCPUs (AMD EPYC, Intel Xeon).", "rev-vdW-DF2 single point on a slab in our DFT code, with a search for lower electronic states, 4 runs (141 to 148 atoms): 25 to 820 s each on 16 vCPUs (AMD EPYC, Intel Xeon).", "a search for a fragment's poses with the learned potential PET-MAD (94 atoms): 173 s on 16 vCPUs (AMD EPYC).", "a search for a fragment's poses among spectators with the learned potential PET-MAD (148 atoms): 658 s on 16 vCPUs (AMD EPYC).", "a search for spectators' places around a held fragment with the learned potential PET-MAD (148 atoms): 335 s on 16 vCPUs (Intel Xeon).", "r²SCAN+rVV10 single point on a slab in our DFT code, with a search for lower electronic states, 2 runs (141 to 148 atoms): 207 to 285 s each on 16 vCPUs (AMD EPYC, Intel Xeon).", "optB88-vdW single point on a slab in our DFT code, with a search for lower electronic states, 2 runs (141 to 148 atoms): 76 to 197 s each on 16 vCPUs (AMD EPYC, Intel Xeon).", "RPBE single point on a slab in our DFT code, with a search for lower electronic states, 2 runs (141 to 148 atoms): 34 to 77 s each on 16 vCPUs (AMD EPYC).", "rev-vdW-DF2 force constants of an adsorbate by finite differences in our DFT code, 2 runs (148 atoms): 331 to 370 s each on 16 vCPUs (AMD EPYC)."]}